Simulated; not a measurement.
{"material": "amorphous C₆₃Si₃₇ at 2.143 g/cm³", "family": "covalent amorphous films", "design": {"base": "C", "second": "Si", "second_percent": 37, "third": null, "third_percent": 0, "fourth": null, "fourth_percent": 0, "packing": 79}, "nominal_atomic_percent": {"C": 63.0, "Si": 37.0}, "method": "One cell of this glass, which learned potentials quenched from the melt and DFT then relaxed. One cell's values scatter about the glass's. Springs hindered gas molecules from forming while it was hot, and where there is Si they also hinder any O from bonding to C or H. The density is an input. So fast a quench leaves far more dangling bonds than a real film has, and the composition may really crystallise or unmix. VASP then calculated the cells in r²SCAN+rVV10 at one k-point, without spin. A cell counts as relaxed if no force is over 0.15 eV/Å. A learned potential proposes how the ions follow a strain or a field, and directions in which it slides are pinned. That can leave one cell's modulus a fifth too high. The moduli are Voigt's averages, an upper bound. Neighbours are counted within 0.4 Å of the sum of their covalent radii but not across four-membered rings, and their means are over the atoms other than hydrogen. The mean bond length averages each kind of bond's median, and leaves out bonds to hydrogen. The formation energy is from the elements' crystals and molecules, whose runs had their own cutoff and k-meshes, with no correction. The electrons' responses are plain r²SCAN's. The spectrum is of independent electrons on a finer mesh, with the empty bands raised by HSE06's shift. The index is at 633 nm, from ε∞ in a finite field, with that spectrum's dispersion. A defect's absorption can pull a cell's index below √ε∞.", "check_against_measurements": {"summary": "Against measurements on deposited films, at their measured densities, this method's mean error, and its root-mean-square error in a change, were: Young's modulus 15% high and 31% (9 cases, and 4 with no value); index 31% high and 76% (10 cases, and 7 with no value); dielectric constant κ 4% low and 23% (13 cases, and 1 with no value). Over amorphous materials of all sorts, they were 1% high and 2% for 50 bond lengths, and 1% high and 13% for 53 coordination numbers. The index did no better than predicting no change. No formation energy or thermal conductivity was compared.", "properties": {"Young's modulus": {"bar": "missed, with an error in a change of 31%, against a bar of 22% and 143% for predicting no change", "least_change_taken_as_resolved": "37%"}, "dielectric constant κ": {"bar": "missed, with an error in a change of 23%, against a bar of 15% and 40% for predicting no change", "least_change_taken_as_resolved": "27%"}, "mean bond length": {"bar": "missed, with an error in a change of 2.7% among films, against a bar of 2% and 22% for predicting no change", "least_change_taken_as_resolved": "4%"}, "mean coordination number": {"bar": "missed, with an error in a change of 13% (15% among films), against a bar of 10% and 69% for predicting no change", "least_change_taken_as_resolved": "17%"}}, "failed": {"refractive index": "an error in a change of 76%, against a bar of 3.5% and 18% for predicting no change"}}, "atoms_in_the_cell": {"C": 63, "Si": 37}, "density_g_per_cm3": 2.143, "youngs_modulus_gpa": 153.107, "mean_coordination": 3.44, "mean_bond_length_angstrom": 1.824, "formation_energy_ev_per_atom": 0.538, "pressure_gpa": -4.32, "bulk_modulus_gpa": 89.972, "shear_modulus_gpa": 62.935, "failures": [], "structure_from_the_learned_potential": {"cubic_cell_side_angstrom": 11.164, "positions_angstrom": {"C": [[1.811, 9.613, 1.283], [0.689, 3.514, 9.957], [3.027, 8.249, 10.759], [7.808, 4.614, 2.877], [2.478, 8.454, 0.899], [7.45, 4.624, 8.132], [0.211, 1.111, 0.901], [3.483, 4.093, 4.072], [4.643, 3.514, 3.681], [2.377, 3.246, 1.361], [7.192, 4.113, 6.868], [5.598, 1.739, 7.631], [3.043, 10.938, 4.931], [2.083, 3.429, 7.084], [0.717, 4.938, 3.419], [2.383, 7.409, 1.964], [7.222, 8.234, 9.781], [3.691, 0.538, 4.196], [11.116, 9.935, 3.005], [9.241, 7.622, 2.003], [2.685, 10.168, 6.013], [6.856, 1.349, 8.087], [1.123, 7.765, 4.453], [5.787, 1.392, 2.145], [4.326, 1.012, 7.79], [3.634, 7.143, 10.198], [5.636, 2.875, 4.605], [8.013, 4.247, 5.685], [0.014, 5.967, 6.583], [1.634, 8.087, 3.097], [4.773, 5.75, 7.831], [9.78, 1.062, 0.813], [1.039, 10.082, 9.734], [3.157, 1.248, 8.531], [2.799, 6.088, 1.655], [5.9, 10.259, 5.886], [7.074, 6.905, 9.874], [7.897, 0.221, 5.116], [9.903, 0.927, 8.901], [6.501, 11.149, 4.967], [11.066, 9.419, 7.413], [8.519, 10.786, 6.304], [5.872, 4.176, 0.62], [1.366, 2.146, 7.046], [9.457, 7.323, 3.259], [1.787, 1.108, 7.913], [5.228, 4.812, 10.775], [10.084, 1.858, 5.99], [9.02, 7.788, 0.73], [9.153, 5.01, 5.501], [3.46, 2.646, 0.862], [5.255, 0.766, 10.844], [10.73, 4.166, 1.263], [5.598, 0.918, 0.945], [9.937, 5.376, 6.65], [1.14, 9.353, 2.534], [9.818, 5.888, 9.748], [4.414, 9.177, 8.336], [11.108, 6.738, 9.613], [10.757, 4.741, 2.684], [4.446, 4.836, 6.876], [2.181, 7.778, 7.823], [0.117, 2.021, 6.395]], "Si": [[10.515, 8.572, 4.165], [3.512, 5.585, 11.08], [10.927, 8.661, 9.289], [1.467, 11.031, 0.136], [10.148, 2.813, 9.383], [11.164, 5.11, 10.764], [7.653, 4.458, 1.093], [6.169, 9.465, 8.909], [7.25, 9.482, 6.847], [2.364, 4.589, 2.684], [10.436, 0.454, 2.511], [4.995, 3.06, 1.842], [9.049, 1.508, 4.356], [2.623, 9.186, 9.224], [8.718, 1.096, 7.437], [6.112, 5.47, 9.138], [5.393, 1.083, 3.953], [8.87, 9.013, 10.507], [0.781, 2.877, 0.597], [1.928, 4.238, 8.743], [3.45, 1.267, 10.549], [5.581, 3.309, 6.479], [9.247, 4.811, 8.341], [8.451, 6.262, 10.968], [8.956, 0.234, 10.476], [3.91, 7.326, 8.317], [1.025, 6.354, 8.126], [6.708, 0.413, 9.707], [4.304, 10.354, 6.854], [1.532, 8.814, 6.376], [9.236, 5.455, 3.6], [9.3, 2.941, 0.519], [0.349, 11.096, 8.363], [1.054, 5.976, 5.022], [2.881, 4.579, 5.81], [7.432, 3.405, 4.145], [9.66, 9.333, 6.231]]}}, "structure_relaxed_by_dft": {"cubic_cell_side_angstrom": 11.164, "positions_angstrom": {"C": [[1.822, 9.636, 1.288], [0.699, 3.522, 9.966], [3.011, 8.244, 10.759], [7.757, 4.618, 2.893], [2.472, 8.454, 0.918], [7.432, 4.624, 8.159], [0.222, 1.125, 0.911], [3.498, 4.109, 4.083], [4.654, 3.512, 3.69], [2.387, 3.243, 1.382], [7.198, 4.097, 6.898], [5.608, 1.735, 7.655], [3.049, 10.951, 4.908], [2.051, 3.43, 7.07], [0.709, 4.91, 3.437], [2.359, 7.408, 1.978], [7.194, 8.233, 9.818], [3.687, 0.526, 4.13], [11.108, 9.929, 2.991], [9.242, 7.635, 1.987], [2.687, 10.183, 5.989], [6.874, 1.361, 8.079], [1.129, 7.77, 4.464], [5.84, 1.402, 2.151], [4.329, 0.994, 7.799], [3.605, 7.132, 10.196], [5.632, 2.848, 4.612], [8.018, 4.23, 5.71], [0.013, 5.949, 6.581], [1.634, 8.078, 3.101], [4.788, 5.785, 7.821], [9.761, 1.087, 0.804], [1.005, 10.071, 9.728], [3.149, 1.224, 8.528], [2.792, 6.082, 1.676], [5.93, 10.265, 5.91], [7.076, 6.892, 9.928], [7.908, 0.203, 5.06], [9.907, 0.922, 8.891], [6.512, 11.149, 4.959], [11.063, 9.42, 7.376], [8.509, 10.805, 6.288], [5.866, 4.186, 0.628], [1.366, 2.128, 6.99], [9.404, 7.337, 3.259], [1.796, 1.051, 7.859], [5.192, 4.794, 10.777], [10.066, 1.825, 5.978], [9.064, 7.803, 0.71], [9.128, 5.037, 5.499], [3.463, 2.613, 0.868], [5.296, 0.79, 10.847], [10.714, 4.171, 1.264], [5.647, 0.932, 0.949], [9.922, 5.394, 6.648], [1.142, 9.371, 2.526], [9.837, 5.847, 9.744], [4.399, 9.178, 8.335], [11.117, 6.737, 9.601], [10.736, 4.741, 2.699], [4.434, 4.849, 6.886], [2.165, 7.784, 7.803], [0.123, 1.998, 6.354]], "Si": [[10.499, 8.549, 4.142], [3.48, 5.593, 11.127], [10.904, 8.646, 9.283], [1.471, 11.022, 0.132], [10.154, 2.825, 9.387], [0.046, 5.148, 10.79], [7.648, 4.429, 1.101], [6.145, 9.448, 8.943], [7.264, 9.496, 6.9], [2.369, 4.578, 2.703], [10.444, 0.465, 2.468], [4.994, 3.065, 1.836], [9.085, 1.492, 4.318], [2.59, 9.17, 9.225], [8.727, 1.144, 7.428], [6.089, 5.479, 9.175], [5.397, 1.075, 3.936], [8.856, 9.013, 10.49], [0.798, 2.896, 0.611], [1.936, 4.207, 8.732], [3.454, 1.264, 10.572], [5.555, 3.308, 6.497], [9.252, 4.787, 8.339], [8.493, 6.236, 10.969], [8.977, 0.225, 10.473], [3.891, 7.33, 8.291], [1.032, 6.338, 8.129], [6.715, 0.405, 9.699], [4.307, 10.373, 6.874], [1.52, 8.819, 6.366], [9.211, 5.458, 3.594], [9.298, 2.964, 0.503], [0.337, 11.085, 8.346], [1.046, 5.946, 5.015], [2.885, 4.592, 5.806], [7.425, 3.397, 4.16], [9.659, 9.368, 6.207]]}}, "run_times": ["melt and quenches on learned NEPs in LAMMPS, and an anneal on PET-MAD-S 1.6, 6 runs (100 atoms): 3,396 to 5,727 s each on 4 vCPUs (AMD EPYC, Intel Xeon).", "r²SCAN+rVV10 relaxation in VASP, 6 runs (100 atoms): 407 to 624 s each on 16 vCPUs (AMD EPYC, Intel Xeon).", "r²SCAN response to a field in VASP, with no result, 3 runs: 56 to 87 s each on 16 vCPUs (AMD EPYC).", "r²SCAN+rVV10 elastic constants in VASP, 6 runs (100 atoms): 650 to 1,578 s each on 16 vCPUs (AMD EPYC).", "HSE06 levels in VASP, 4 runs (100 atoms): 55 to 149 s each on 16 vCPUs (AMD EPYC, Intel Xeon).", "r²SCAN optical spectrum in VASP, 4 runs (100 atoms): 337 to 617 s each on 16 vCPUs (AMD EPYC).", "r²SCAN response to a field in VASP (100 atoms): 3,141 s on 16 vCPUs (AMD EPYC).", "a step, with no result, 2 runs: 707 to 13,101 s each on 16 vCPUs (AMD EPYC)."]}